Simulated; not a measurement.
{"formula": "Ca4Au5Sn3", "space_group": "Cm", "property": "electric field gradients and quadrupole couplings", "method": {"name": "r²SCAN", "program": "dft", "known_error": "These runs use's own PAW data, which differ from the ground state's."}, "notes": ["The gradients are for atoms at rest. Vzz is the tensor's principal value of largest size. A coupling is the size of eQVzz/h, for the isotope's tabulated quadrupole moment Q (Stone, IAEA, INDC(NDS)-0833, 2021). A site's number counts its element's sites in the structure's order.", "Spin–orbit coupling is left out, which can move the gradients at and beside Au and Sn. In our tests it moved some heavy elements' by next to nothing, and Bi's in Bi₂Se₃ by over half."], "caution": "Some of these results are doubtful; see the notes after them.", "structure": {"cell": {"a": 11.183, "b": 4.696, "c": 10.896, "beta": 95.71}, "sites": [["Ca", "2a", 0, 0, 0], ["Ca", "2a", 0.2018, 0, 0.2724], ["Ca", "2a", 0.4969, 0, 0.493], ["Ca", "2a", 0.7041, 0, 0.8017], ["Au", "2a", 0.006, 0, 0.7061], ["Au", "2a", 0.29, 0, 0.9916], ["Au", "2a", 0.4952, 0, 0.2046], ["Au", "2a", 0.7035, 0, 0.0865], ["Au", "2a", 0.7849, 0, 0.4845], ["Sn", "2a", 0.2088, 0, 0.5817], ["Sn", "2a", 0.409, 0, 0.7816], ["Sn", "2a", 0.9055, 0, 0.2795]], "relaxed_in": "r²SCAN", "starting_structure": "a guess, made by putting other elements into another crystal's structure, and relaxing or resizing it with learned potentials"}, "values": {"sites": {"Ca1": {"Vzz_1e21_V_per_m2": 0.35, "asymmetry": 0.04, "isotope": "43Ca", "quadrupole_coupling_size_MHz": 0.343, "highest_NQR_line_MHz": 0.073}, "Ca2": {"Vzz_1e21_V_per_m2": -0.68, "asymmetry": 0.57, "isotope": "43Ca", "quadrupole_coupling_size_MHz": 0.674, "highest_NQR_line_MHz": 0.14}, "Ca3": {"Vzz_1e21_V_per_m2": -0.51, "asymmetry": 0.63, "isotope": "43Ca", "quadrupole_coupling_size_MHz": 0.498, "highest_NQR_line_MHz": 0.102}, "Ca4": {"Vzz_1e21_V_per_m2": 0.74, "asymmetry": 0.89, "isotope": "43Ca", "quadrupole_coupling_size_MHz": 0.732, "highest_NQR_line_MHz": 0.144}, "Au1": {"Vzz_1e21_V_per_m2": 38.4, "asymmetry": 0.14, "Vzz_axis": "at 90° to its shortest bond (to Sn)", "isotope": "197Au", "quadrupole_coupling_size_MHz": 508, "highest_NQR_line_MHz": 255}, "Au2": {"Vzz_1e21_V_per_m2": 22.7, "asymmetry": 0.8, "Vzz_axis": "at 83° to its shortest bond (to Sn)", "isotope": "197Au", "quadrupole_coupling_size_MHz": 300, "highest_NQR_line_MHz": 165}, "Au3": {"Vzz_1e21_V_per_m2": 29.4, "asymmetry": 0.37, "Vzz_axis": "at 88° to its shortest bond (to Sn)", "isotope": "197Au", "quadrupole_coupling_size_MHz": 389, "highest_NQR_line_MHz": 199}, "Au4": {"Vzz_1e21_V_per_m2": 12.2, "asymmetry": 0.36, "Vzz_axis": "along c", "isotope": "197Au", "quadrupole_coupling_size_MHz": 161, "highest_NQR_line_MHz": 82.3}, "Au5": {"Vzz_1e21_V_per_m2": 32.3, "asymmetry": 0.01, "Vzz_axis": "at 82° to its shortest bond (to Sn)", "isotope": "197Au", "quadrupole_coupling_size_MHz": 428, "highest_NQR_line_MHz": 214}, "Sn1": {"Vzz_1e21_V_per_m2": 8.31, "asymmetry": 0.14}, "Sn2": {"Vzz_1e21_V_per_m2": 8.95, "asymmetry": 0.36}, "Sn3": {"Vzz_1e21_V_per_m2": 5.49, "asymmetry": 0.34}}}, "ground_state": {"method": "r²SCAN", "program": "dft", "energy_above_hull_meV_per_atom": 9, "magnetic_order": "none"}, "notes_on_the_results": {"notes": ["At Au4, a coarser mesh of k-points changes the gradient by 5%.", "By Löwdin's projections in the DFT code, Au1's d orbitals hold 9.67 electrons, and dxy + dx²−y² − (dxz + dyz)/2 − dz² is −0.06, with z along the axis of Vzz; Au3's d orbitals hold 9.68 electrons, and dxy + dx²−y² − (dxz + dyz)/2 − dz² is −0.04, with z along the axis of Vzz; Au5's d orbitals hold 9.67 electrons, and dxy + dx²−y² − (dxz + dyz)/2 − dz² is −0.07, with z along the axis of Vzz. These counts move charge from anions to cations, so they compare only between sites with like neighbours, and to about 0.03 electron. A positive imbalance makes Vzz more positive, but uneven p orbitals, which aren't counted, often outweigh it.", "The gradient at Au1, Au2, Au3, Au4 and Au5 is less sure than the known error says. Those of linear gold(I) were 11 to 38% too small, and those of square-planar gold(III) up to 1.9 mm/s off, most of all where the measured one is near zero.", "At Ca1, Ca2, Ca3, Ca4, Sn1, Sn2 and Sn3, a coarser mesh of k-points may change the gradient by up to a quarter, or by 0.04 × 10²¹ V/m² where it is small.", "Where the asymmetry is near 1, Vzz's sign and axis say little."]}, "run_times": {"this_property": ["r²SCAN single point with electric field gradients (12 atoms, 800 k-points): 90 s on 16 vCPUs (Intel Xeon).", "r²SCAN single point with electric field gradients on a coarser k-mesh as a check (12 atoms, 384 k-points): 2.7 min on 4 vCPUs (Intel Xeon).", "r²SCAN single point (12 atoms, 384 k-points): 38 s on 16 vCPUs (Intel Xeon).", "Together these used 45 vCPU-minutes."]}}